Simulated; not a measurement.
{"formula": "Na2HfTe3", "space_group": "C2/m", "property": "relaxed structure and formation energy", "method": {"name": "r²SCAN+rVV10", "program": "dft"}, "notes": ["A learned potential took the relaxation's first steps, and DFT finished it. No distortion of lower symmetry was looked for, except any that an order of spins or orbitals brings, so the crystal may be unstable against one.", "The values with spin–orbit coupling rest on a further run, with no atom moved. All the others leave it out.", "The hull is built from a list of measured and predicted phases of these elements, in the same method. Most of those were relaxed by a learned potential and then loosely by DFT, which in a few left the potential's cell as it was.", "In our tests the cohesive energies of 22 transition metals missed by 0.4 eV per atom on average, and a compound carries its elements' errors in proportion.", "A label such as Na1 counts that element's sites, in the structure's order.", "The formation energy is relative to bcc Na, hcp Hf and trigonal Te.", "Our list of phases has no other structure of this formula, so none was compared.", "Without spin–orbit coupling, a narrow gap in r²SCAN+rVV10 of a compound of Sb, Te, Hg or Tl can be too wide as well as too narrow.", "With spin–orbit coupling a gap in r²SCAN+rVV10 is usually too narrow, so it needn't be nearer the real one than the gap without."], "values": {"formation_energy_eV_per_atom": -1.092, "energy_above_hull_meV_per_atom": 0, "cohesive_energy_eV_per_atom": 3.84, "band_gap_eV": 1.2, "gap_is_direct": false, "least_direct_gap_eV": 1.41, "density_g_per_cm3": 5.76, "volume_Å3_per_atom": 29.2, "magnetic_order": "none", "formation_energy_with_spin_orbit_eV_per_atom": -1.085, "band_gap_with_spin_orbit_eV": 0.93, "least_direct_gap_with_spin_orbit_eV": 1.28, "dimensions_of_bonding": 3, "is_polar": false, "nearest_neighbours_Å": {"Hf–Te": 2.89, "Na–Te": 3.07}, "neighbours": {"Na1": "6 Te (2 at 3.07 and 4 at 3.26 Å) [NaTe₆ octahedron, angles 81 to 99°]", "Na2": "6 Te (2 at 3.12 and 4 at 3.15 Å) [NaTe₆ octahedron, angles 85 to 95°]", "Na3": "6 Te (2 at 3.13, 2 at 3.18 and 2 at 3.28 Å) [NaTe₆ octahedron, angles 80 to 102°]", "Hf": "6 Te (2 at 2.89, 2 at 2.91 and 2 at 2.92 Å) [HfTe₆ octahedron, angles 83 to 96°]", "Te1": "2 Hf at 2.92 Å and 4 Na (1 at 3.07, 1 at 3.12 and 2 at 3.18 Å)", "Te2": "2 Hf at 2.89 and 2.91 Å and 4 Na at 3.13 to 3.28 Å"}, "shortest_distances_of_other_pairs_Å": {"Na–Na": 3.99}, "lowest_mixture_of_other_formulas": [{"formula": "HfTe2", "space_group": "P-3m1", "share_of_atoms": 0.5, "formation_energy_eV_per_atom": -0.981, "structure_is_from": "the Materials Project"}, {"formula": "Na2Te", "space_group": "Fm-3m", "share_of_atoms": 0.5, "formation_energy_eV_per_atom": -1.104, "structure_is_from": "the Materials Project"}], "energy_above_that_mixture_meV_per_atom": -50}, "structure": {"cell": {"a": 7.418, "b": 12.875, "c": 7.749, "beta": 108.75}, "sites": [["Na", "2a", 0, 0, 0], ["Na", "2d", 0, 0.5, 0.5], ["Na", "4g", 0, 0.3451, 0], ["Hf", "4h", 0, 0.1696, 0.5], ["Te", "4i", 0.2157, 0, 0.7223], ["Te", "8j", 0.2434, 0.1798, 0.2722]], "relaxed_in": "r²SCAN+rVV10", "before_relaxation": {"source": "a calculated one, made by putting other elements into a structure from the Materials Project or the Crystallography Open Database and relaxing it with the learned potential PET-OMat", "space_group": "C2/m", "cell": {"a": 7.516, "b": 13.047, "c": 7.871, "beta": 108.77}, "sites": [["Na", "2a", 0, 0, 0], ["Na", "2d", 0, 0.5, 0.5], ["Na", "4g", 0, 0.3456, 0], ["Hf", "4h", 0, 0.1699, 0.5], ["Te", "4i", 0.2104, 0, 0.7197], ["Te", "8j", 0.2423, 0.1818, 0.2751]]}}, "notes_on_the_results": {"notes": ["Through their 6 Te, Na1 and Na3 each share edges with 8 Na and 4 Hf, and corners with 2 Na (Na–Te–Na 170 to 172°) and 4 Hf. Through its 6 Te, Na2 shares edges with 6 Na and 6 Hf, and corners with 6 Na (Na–Te–Na 170 to 172°). Through its 6 Te, Hf shares edges with 9 Na and 3 Hf, and corners with 6 Na.", "The relaxed crystal is itself among the listed phases, one from Alexandria.", "No moments survive from a start with parallel spins.", "The band gap is indirect, from Γ to the zone-boundary point k = (0, 1, 0). The least direct gap lies at the zone-boundary point k = (0, 1, 0). Here k is in the reciprocal axes of the conventional cell."], "on_the_method": {"known_error": "On compounds with a large volume per atom in our tests, it missed measured formation enthalpies by 0.06 eV per atom and volumes by 1.7% on average. Its competing phases and elements may have used any of our builds. Put on one zero, their energies agreed within 0.13 meV per atom in nine of ten, but about one magnetic run in fifty ended in another state."}}, "run_times": {"relaxation_and_ground_state": ["The learned potential PET-MAD, first guess at the structure, which DFT may not use (12 atoms): 11 s on 4 vCPUs (AMD EPYC).", "r²SCAN+rVV10 single point, 2 runs (12 atoms, 3×3×3 k-mesh): 9 s and 11 s (spin-polarised) on 4 vCPUs (AMD EPYC).", "r²SCAN+rVV10 single point (12 atoms, 5×5×5 k-mesh): 13 s on 16 vCPUs (Intel Xeon).", "r²SCAN+rVV10 relaxation (12 atoms, 3×3×3 k-mesh, 5 steps): 6 s on 16 vCPUs (AMD EPYC).", "r²SCAN+rVV10 single point with band energies, 2 runs (12 atoms, 3×3×3 k-mesh): 4 s (bands at 27 k-points) and 14 s (bands at 77 k-points) on 16 vCPUs.", "r²SCAN+rVV10+SOC single point with band energies, 2 runs (12 atoms, 3×3×3 k-mesh): 9 s (bands at 10 k-points) and 14 s (with a search for the band edges over many further k-points) on 16 vCPUs.", "Together these used 18 vCPU-minutes."]}}